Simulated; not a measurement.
{"formula": "Sc3MnRh4", "space_group": "P4/mmm", "property": "plasma frequency and Fermi velocity", "method": {"name": "r²SCAN", "program": "The DFT code and BoltzTraP2 26.3.1", "known_error": "In our tests on 28 metals, its plasma frequencies missed the measured ones by 13% in the median and were mostly too high, most of all in the magnets Fe and FeSn, at 1.7 and 2.6 times the measured."}, "notes": ["BoltzTraP2 interpolated the bands from 1012 irreducible k-points. The sums over the Fermi surface are at 300 K, without spin–orbit coupling. The plasma frequency is Drude's, unscreened. All electrons are taken to have one mean free path λ, which isn't calculated. Correlations that make electrons heavier are left out.", "These are the figures of the magnetic order that is given, and can change much with that order.", "The remaining notes are on the crystal's structure and ground state.", "r²SCAN can give a metal moments that are too large, or that the real one lacks, and can choose the wrong order."], "structure": {"cell": {"a": 3.183, "c": 12.568}, "sites": [["Sc", "1a", 0, 0, 0], ["Sc", "2g", 0, 0, 0.2589], ["Mn", "1b", 0, 0, 0.5], ["Rh", "2h", 0.5, 0.5, 0.1275], ["Rh", "2h", 0.5, 0.5, 0.3814]], "relaxed_in": "r²SCAN", "starting_structure": "a calculated one from the Alexandria database"}, "values": {"plasma_frequency_eV": 4.24, "rms_fermi_velocity_1e5_m_per_s": 6.89, "resistivity_times_mean_free_path_1e-16_ohm_m2": 20.1, "lowest_plasma_frequency_eV": 4.19, "highest_plasma_frequency_eV": 4.26, "resistivity_times_mean_free_path_along_best_axis_1e-16_ohm_m2": 19.6, "resistivity_times_mean_free_path_along_worst_axis_1e-16_ohm_m2": 21.2, "spin_polarisation_of_current_percent": 3}, "ground_state": {"method": "r²SCAN", "program": "dft", "energy_above_hull_meV_per_atom": 26, "magnetic_order": "ferromagnetic"}, "notes_on_the_results": {"notes": ["The plasma frequency is 4.26 eV in the ab plane and 4.19 along c, with a root mean square of 4.24.", "The resistivity times λ is 19.6 × 10⁻¹⁶ Ω m² in the ab plane and 21.2 along c, with a harmonic mean of 20.1.", "The mean plasma frequency is 3.04 eV for the majority spin and 2.95 eV for the minority spin, which add in squares. In these sums the two spins have 0.13 and 0.10 states per eV and atom, with root-mean-square velocities of 6.64 and 7.19 × 10⁵ m/s. With one relaxation time, the current's spin polarisation is 3%, in favour of the majority spin.", "The remaining notes are on the crystal's structure and ground state.", "Another structure of this formula, one built by analogy with a form of Sc₃Rh₄Ga, in space group R-3m, lies 23 meV per atom below the crystal."]}, "run_times": {"this_property": ["r²SCAN single point with band energies, 8 runs (8 atoms, 968 k-points, spin-polarised): from 14 s (bands at 72 k-points) to 24 s (bands at 320 k-points) on 16 vCPUs, summing to 2.6 min.", "BoltzTraP2, band interpolation and Boltzmann transport, 4 runs (8 atoms): from 17 s (16 bands, 180 irreducible k-points) to 28 s (18 bands, 1,012 irreducible k-points) on 4 vCPUs (AMD EPYC), summing to 84 s.", "Together these used 47 vCPU-minutes."]}}